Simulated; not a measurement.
{"formula": "GeO2", "space_group": "P3_121", "property": "point defect", "of": {"defect": "As on Ge's site"}, "method": {"name": "r²SCAN supercell at one k-point, searched from several starting structures in PBEsol, corrected for its size, and set against HSE06's band edges, with the energies of the states that are stable or nearly so from a larger supercell of 162 atoms", "program": "VASP 6.6.1, with our DFT code for the band edges and the permittivity, and pydefect 0.10.1 for the correction", "known_error": "Twenty donors' levels were 0.15 eV from measured ones on average, but the seven deeper than 0.1 eV were 0.4 off and the worst 1.4; formation energies were 0.5 eV off for Schottky and Frenkel pairs, nearly all in halides, and a like calculation of neutral oxygen vacancies was 0.8 eV off; those tests had no larger supercell."}, "notes": ["Charges from +1 to −1 were calculated, in a supercell of 72 atoms whose images lie 10.0 Å apart. There, at one mean-value k-point, away from Γ, VASP relaxed ten defect structures with PBEsol, and then, with r²SCAN, the best at each charge that the defect held. A relaxation stops, often at its first step in the second functional, once it is predicted to gain under 4 meV more in the first or 8 meV in the second, and that gain is counted. One that runs out of steps may have up to 50 meV left. The size correction (after Kumagai and Oba) uses a static permittivity of 5.9 to 6.0 by axis.", "The remaining notes are on the crystal's structure and ground state.", "A real form can lie above another if it is made at high pressure or temperature. DFT can also misrank two forms, as r²SCAN puts rutile above anatase, and hcp Co above bcc.", "The gap in r²SCAN is typically 20 to 30% too narrow, by our tests."], "caution": "Some of these results are doubtful; see the notes after them.", "structure": {"cell": {"a": 4.988, "c": 5.676}, "sites": [["Ge", "3a", 0.4511, 0, "1/3"], ["O", "6c", 0.093, 0.6969, 0.4233]], "relaxed_in": "r²SCAN", "starting_structure": "a measured one from the Crystallography Open Database"}, "values": {"host_band_gap_eV": 5.46, "stable_charges": [1, -1], "transition_levels": [{"charges": "+1/-1", "above_valence_band_eV": 4.16, "below_conduction_band_eV": 1.31}], "formation_energy_with_fermi_level_at_valence_band_top_eV": {"+1": -3.03, "0": 1.44, "-1": 5.28}, "formation_energy_with_fermi_level_in_mid_gap_eV": -0.3, "growth_for_these_energies": {"favours_the_defect": "most", "chemical_potentials_from_elements_at_0_K_eV": {"As": -1.28, "Ge": -2.77}, "in_equilibrium_with": ["solid As₂O₃ from the Materials Project", "solid GeAs₂O₇ (structure by analogy)"]}, "capture_of_a_carrier": {"charge_before": -1, "captures": "hole", "zero_phonon_line_eV": 3.84, "relaxation_energy_eV": 2.2, "mean_phonon_energy_meV": null, "huang_rhys_factor": null, "classical_barrier_to_nonradiative_capture_eV": null, "emission_peak_if_radiative_eV": 1.64, "emission_width_at_300_K_eV": 0.84}}, "ground_state": {"method": "r²SCAN", "program": "our DFT code", "energy_above_hull_meV_per_atom": 58, "magnetic_order": "none"}, "notes_on_the_results": {"notes": ["Aligned by the mean electrostatic potential, HSE06's valence-band top lies 0.86 eV below r²SCAN's, and its conduction-band bottom 0.37 eV above r²SCAN's, whose gap is 4.23 eV with the supercell's settings. Unless it is said below, a deep level stays put while those edges move, so its depth changes by that edge's shift.", "With r²SCAN, VASP also relaxed the states that are stable or nearly so in a larger supercell, of 162 atoms whose images lie 14.3 Å apart, and corrected them likewise. That changed their energies by 0.00 eV at +1, −0.02 eV at 0 and +0.11 eV at −1. The results include those changes, while the structures, the relaxation that follows a capture and any other state's energy are the first cell's. Counting from the valence-band top, the first cell alone gave (+1/−1) at 4.10 eV.", "The level (+1/−1) takes more than one electron at once (negative U), and there the charge 0 lies 0.32 eV higher.", "At a charge of +1, it has 4 O at 1.70 Å, where Ge had 4 O at 1.75 Å. At a charge of −1, it has 3 O at 1.78 to 1.82 Å, where Ge had 4 O at 1.75 Å, and lies 0.3 Å off the site, and one O atom has moved 1.5 Å away from the defect's site.", "At a charge of −1 the defect can capture a hole from the valence-band top, which frees 3.84 eV. The atoms then rearrange, by 13.6 amu^½ Å in mass-weighted distance, and give 2.20 eV to phonons, so the emission peaks at 1.64 eV. Of that relaxation, 0.26 eV is the correction for the cell's size, mostly for the ions' polarisation beyond it. The motion and its forces are only those within the cell. An atom moves by 1.5 Å or more, so that distance is too long if a like site lies nearer. By the forces that set off that motion, the phonons' mean energy is 29 meV, and so the Huang–Rhys factor is 76. That makes the band 0.60 eV wide at half its height in the cold, and 0.84 eV at 300 K. The two states' parabolas cross 0.30 eV up, which is the classical barrier to capture without light. Any error in HSE06's gap passes into these energies. This capture is at the level (0/−1), 3.84 eV above the valence-band top and 1.62 eV below the conduction-band bottom. That isn't among the levels above, since the state at a charge of 0 misses being stable by 0.32 eV where it comes nearest. In that state, with one unpaired electron and 80% of the atoms' spin on two O and one As, it has 4 O at 1.76 to 1.90 Å, where Ge had 4 O at 1.75 Å. One pair of parabolas doesn't describe so long a move, so the phonons' energy, the Huang–Rhys factor and the barrier can't be trusted. The hole is taken from its band's edge, though by this method it first traps itself in this crystal, by 0.81 eV, which would lower the zero-phonon line by as much. In our tests in GaN, this method's emission peaks were 0.15 to 0.9 eV too low.", "O₂ is taken as no richer than at 1000 K and 1 bar, and all else is at 0 K. With the Fermi level less than 3.03 eV above the valence-band top, or less than 0.19 eV below the conduction-band bottom, its energy is below zero, so it would form until it had pushed the Fermi level back.", "Only the nearest neighbours are listed, so longer bonds may be left out. HSE06 often makes so wide a gap too narrow, by a few tenths of an eV or, in the widest, by over 2 eV, so levels may lie further from one edge or both than is given, and one just inside the true gap may be missed. The edges' error also passes into the formation energies of charged states, and of those with a shallow or localised carrier.", "The remaining notes are on the crystal's structure and ground state.", "The crystal lies 58 meV per atom above another structure of this formula, one from the Materials Project in space group P4_2/mnm."]}, "run_times": {"this_property": ["Our DFT code, r²SCAN single point (9 atoms, 100 k-points): 4 s on 4 vCPUs (AMD EPYC).", "Our DFT code, HSE06 single point with band energies (9 atoms, 4×4×4 k-mesh, bands at 3 k-points): 20 s on 16 vCPUs (AMD EPYC).", "Our DFT code, r²SCAN single point with band energies (9 atoms, 144 k-points, bands at 4 k-points): 5 s on 4 vCPUs (AMD EPYC).", "Our DFT code, r²SCAN DFPT Γ-point phonons, permittivity and Born charges with their ground state (9 atoms, 100 k-points, 100-point k-mesh for the density and further k-points of its own for the field's response): 9 s on 16 vCPUs (AMD EPYC).", "pydefect, finite-size charge corrections, 12 runs: 2 to 3 s each on 4 vCPUs, summing to 26 s.", "Its runs, timed or not, include those on the perfect crystal, and any on an element, but not those behind its hull of competing phases."]}}